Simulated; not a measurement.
{"formula": "C9H10NO12Pr", "space_group": "P-1", "property": "band gap under pressure", "method": {"name": "r²SCAN+rVV10, from cells of slightly less and more volume with the shape and atoms relaxed, at 0 K", "program": "our DFT code", "known_error": "In our tests of r²SCAN on nine mostly stiff crystals without moments, the gap's dE/d ln V was on average 1.0 eV from the measured one and its dE/dP 7 meV per GPa, though a soft crystal's error per GPa can be many times that; none of those tests used our PAW files with 4f in the core."}, "notes": ["Its molecules, chains or layers are only weakly bound to one another, so the modulus, and any slope per GPa, is rough.", "With 4f held in the core, the band edges are those of the other electrons, and the real crystal may have a 4f level between them.", "The remaining notes are on the crystal's structure and ground state.", "Pr is calculated as trivalent, with its 4f electrons held in the core, so their moment and levels are left out. Its PAW file is pslibrary's, regenerated with an added f projector that was set by agreement with VASP.", "Pr's filled 4f level can really lie above the anions' bands, and narrow the gap greatly.", "The gap in r²SCAN+rVV10 is usually too narrow, unless a real 4f level lies inside it."], "caution": "Some of these results are doubtful; see the notes after them.", "structure": {"cell": {"a": 8.209, "b": 8.991, "c": 9.444, "alpha": 97.12, "beta": 115.68, "gamma": 94.09}, "sites": [["N", "2i", 0.2253, 0.0802, 0.4716], ["H", "2i", 0.0837, 0.7336, 0.0548], ["H", "2i", 0.0962, 0.3181, 0.9404], ["H", "2i", 0.1132, 0.5078, 0.6779], ["H", "2i", 0.2278, 0.5988, 0.8515], ["H", "2i", 0.3223, 0.7612, 0.7183], ["H", "2i", 0.3187, 0.0693, 0.0739], ["H", "2i", 0.3939, 0.7149, 0.0998], ["H", "2i", 0.4012, 0.4763, 0.1504], ["H", "2i", 0.4846, 0.4979, 0.331], ["H", "2i", 0.4573, 0.3441, 0.9421], ["Pr", "2i", 0.1714, 0.3028, 0.3052], ["C", "2i", 0.1705, 0.2518, 0.6577], ["C", "2i", 0.2157, 0.0996, 0.6094], ["C", "2i", 0.2241, 0.9931, 0.8512], ["C", "2i", 0.2508, 0.9861, 0.7035], ["C", "2i", 0.2724, 0.9529, 0.4208], ["C", "2i", 0.2878, 0.9488, 0.2679], ["C", "2i", 0.2972, 0.8523, 0.6499], ["C", "2i", 0.3097, 0.8338, 0.5066], ["C", "2i", 0.3532, 0.6836, 0.4515], ["O", "2i", 0.0422, 0.312, 0.0138], ["O", "2i", 0.0921, 0.9144, 0.8463], ["O", "2i", 0.1218, 0.6, 0.7498], ["O", "2i", 0.1739, 0.2784, 0.7915], ["O", "2i", 0.1385, 0.3426, 0.5593], ["O", "2i", 0.2226, 0.5791, 0.3929], ["O", "2i", 0.2847, 0.0739, 0.2176], ["O", "2i", 0.3052, 0.8261, 0.2027], ["O", "2i", 0.3498, 0.0758, 0.9797], ["O", "2i", 0.4193, 0.6279, 0.043], ["O", "2i", 0.4201, 0.4187, 0.2365], ["O", "2i", 0.4854, 0.33, 0.5247]], "relaxed_in": "r²SCAN+rVV10", "starting_structure": "a measured one from the Crystallography Open Database"}, "values": {"gap_slope_with_pressure_meV_per_GPa": -34.6, "gap_slope_with_log_volume_eV": 1.0, "least_direct_gap_slope_with_log_volume_eV": 0.9, "hydrostatic_bulk_modulus_GPa": 28.9}, "ground_state": {"method": "r²SCAN+rVV10", "program": "our DFT code", "energy_above_hull_meV_per_atom": 105, "band_gap_eV": 3.36, "magnetic_order_without_4f_moments": "none"}, "notes_on_the_results": {"notes": ["With 2% less and more volume (steps of 0.02 in ln V), and the shape and atoms relaxed, the pressure changes by +0.62 and −0.54 GPa, which is a bulk modulus of 28.9 GPa. Each 1% of volume changes a by 0.66%, b by 0.13% and c by 0.18%, and the angles too.", "The r²SCAN+rVV10 gap changes by −21 meV when squeezed and by +19 meV when stretched, so dE/d ln V is 1.00 eV and dE/dP is −34.6 meV per GPa.", "The least direct gap changes by −18 meV when squeezed and by +18 meV when stretched, so its dE/d ln V is 0.90 eV and its dE/dP is −31.1 meV per GPa.", "A slope of under 1 eV in the volume is within the method's error, so even its sign is unsure."]}, "run_times": {"this_property": ["Our DFT code, r²SCAN+rVV10 relaxation in a fixed cell, 9 runs (66 atoms, 72 k-points): from 58 s (3 steps) to 2.9 min (8 steps) on 16 vCPUs (AMD EPYC), summing to 15 min.", "Our DFT code, r²SCAN+rVV10 single point with band energies, 3 runs (66 atoms, 18 k-points): from 23 s (bands at 66 k-points) to 35 s (bands at 65 k-points) on 16 vCPUs (AMD EPYC), summing to 85 s.", "Together these used 4.3 vCPU-hours."]}}